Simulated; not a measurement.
{"formula": "PaTaO5", "space_group": "C2/c", "property": "refractive index and optical absorption", "method": {"name": "r²SCAN by independent particles, moved to HSE06's gap, without excitons, local fields, phonons or spin–orbit coupling", "program": "dft", "known_error": "In our tests on 54 crystals with direct gaps over 1.2 eV, it missed the refractive index measured below the gap by 3% on average, while Abbe numbers were about a quarter too high, and absorption near the edge was often only half the measured."}, "notes": ["If p, d or f levels of Pa form a band edge, spin–orbit coupling mixes them, which can brighten a weak or forbidden transition, though not one that parity forbids, and can shrink the spread between polarisations. r²SCAN misplaces the f levels of Pa, so the transitions from or to them are unreliable.", "The onsets share the error of HSE06's gap. In our three tests on gaps that end in an empty f level, HSE06 without spin–orbit coupling lay 0 to 1.1 eV above the measured optical gap.", "The remaining notes are on the crystal's structure and ground state.", "Few compounds of Pa have been made, so a missing competing phase is likelier than usual.", "Where empty 5f levels set the gap, that in r²SCAN can be far narrower than a hybrid functional's, and we haven't tested it against measurement.", "With spin–orbit coupling a gap in r²SCAN is usually too narrow, so it needn't be nearer the real one than the gap without."], "caution": "Some of these results are doubtful; see the notes after them.", "structure": {"cell": {"a": 8.866, "b": 6.5, "c": 7.631, "beta": 115.43}, "sites": [["Pa", "4e", 0, 0.4582, 0.25], ["Ta", "4a", 0, 0, 0], ["O", "4e", 0, 0.0784, 0.25], ["O", "8f", 0.0107, 0.2995, 0.9675], ["O", "8f", 0.2467, 0.0234, 0.6268]], "relaxed_in": "r²SCAN", "starting_structure": "a calculated one from the Alexandria database"}, "values": {"refractive_index_at_long_wavelengths": 2.11, "electronic_permittivity": 4.45, "refractive_index_at_589_nm": 2.16, "refractive_index_at_589_nm_by_polarisation": {"along c": 2.11, "along b": 2.13, "perpendicular to the bc plane": 2.25}, "birefringence_at_long_wavelengths": 0.128, "birefringence_at_589_nm": 0.134, "abbe_number": 28, "onset_of_direct_absorption_at_1_per_μm_eV": 4.77, "onset_above_band_gap_eV": 0.34, "onset_of_direct_absorption_at_10_per_μm_eV": 5.04, "direct_absorption_at_589_nm_per_μm": 0, "efficiency_of_an_ideal_solar_cell_0.5_μm_thick_by_direct_absorption_percent": 0.0}, "ground_state": {"method": "r²SCAN", "program": "dft", "energy_above_hull_meV_per_atom": 0, "magnetic_order": "none"}, "notes_on_the_results": {"notes": ["Every transition is moved up by 1.24 eV, which makes the least direct gap 4.43 eV, as in HSE06. That is also its band gap.", "The transition across r²SCAN's least direct gap, at Γ, is forbidden or nearly so: its Kane energy 2|p|²/m is under 0.01 eV. The first transition at that point whose mean Kane energy is 1 eV or more lies 0.55 eV higher.", "Direct absorption that is under 1 per μm, but can still matter in a thick piece, begins at the least direct gap of 4.43 eV.", "Some polarisation reaches 1 per μm at 4.73 eV, and at 4.87 eV all of them do, a spread of 0.14 eV. The first polarisation lies along c and the last nearly perpendicular to the bc plane, 88° apart.", "Up to 11 eV, the mean ε₂, smoothed by 0.1 eV, has peaks of 5.8 at 6.1 eV and 6.3 at 6.9 eV.", "Spin–orbit coupling, which is left out, narrows the least direct gap by 0.06 eV, and may move the onsets by as much."]}, "run_times": {"this_property": ["HSE06 single point with band energies (14 atoms, 45 k-points, bands at 6 k-points): 87 s on 16 vCPUs (Intel Xeon).", "r²SCAN single point with independent-particle optics, 2 runs (14 atoms, 98 k-points): 18 s (1 k-point for the optics, 57 empty bands) and 4.5 min (77 empty bands, k·p interpolation between the k-points) on 4 vCPUs.", "Together these used 43 vCPU-minutes."]}}